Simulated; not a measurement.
{"formula": "LaMgPd", "space_group": "Pnma", "property": "Bader charges", "method": {"name": "r²SCAN, with Bader's analysis of the density", "program": "our DFT code", "known_error": "In our tests on over 100 crystals, our DFT code's and VASP's mean charges of an element differed by 0.01 e in the median, and by about 0.3 e at most, in perchlorates, where our DFT code's match a calculation with all the electrons."}, "notes": ["A Bader charge is not an oxidation state: in a salt it's usually smaller, and in an alloy it also counts how the atoms share the space.", "Our own script averages the atoms' charges, and gives any maximum of the density on a bond between two like atoms of a non-metal or metalloid to those atoms.", "Electrons between the atoms, as in an electride, count as an atom's unless the density has a maximum there."], "structure": {"cell": {"a": 7.42, "b": 4.406, "c": 8.776}, "sites": [["La", "4c", 0.0464, 0.25, 0.1813], ["Mg", "4c", 0.129, 0.25, 0.5594], ["Pd", "4c", 0.2526, 0.25, 0.8812]], "relaxed_in": "r²SCAN", "starting_structure": "a calculated one from the Alexandria database"}, "values": {"mean_charges_e": {"La": 1.27, "Mg": 1.29, "Pd": -2.56}, "mean_basin_volumes_Å3": {"La": 24.8, "Mg": 8.9, "Pd": 38.0}}, "ground_state": {"method": "r²SCAN", "program": "our DFT code", "energy_above_hull_meV_per_atom": 12, "magnetic_order": "none"}, "notes_on_the_results": {"notes": ["The remaining notes are on the crystal's structure and ground state.", "The crystal lies 12 meV per atom above another structure of this formula, one from the Materials Project in space group P-62m."]}, "run_times": {"this_property": ["Our DFT code, r²SCAN single point with Bader charges (12 atoms, 320 k-points): 15 s on 16 vCPUs (AMD EPYC)."]}}